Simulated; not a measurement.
{"formula": "Ta2CuSi", "space_group": "Amm2", "property": "relaxed structure and formation energy", "method": {"name": "r²SCAN", "program": "dft", "known_error": "On alloys and other crystals with few anions or none in our tests, it missed measured formation enthalpies by 0.05 eV per atom and volumes by 1.5% on average. Its competing phases and elements may have used any of our builds. Put on one zero, their energies agreed within 0.13 meV per atom in nine of ten, but about one magnetic run in fifty ended in another state."}, "notes": ["A learned potential took the relaxation's first steps, and DFT finished it. No distortion of lower symmetry was looked for, except any that an order of spins or orbitals brings, so the crystal may be unstable against one.", "The values with spin–orbit coupling rest on a further run, with no atom moved. All the others leave it out.", "The hull is built from a list of measured and predicted phases of these elements, in the same method. Most of those were relaxed by a learned potential and then loosely by DFT, which in a few left the potential's cell as it was.", "In our tests the cohesive energies of 22 transition metals missed by 0.4 eV per atom on average, and a compound carries its elements' errors in proportion.", "The states at the Fermi level are averaged over about 0.1 eV.", "A label such as Ta1 counts that element's sites, in the structure's order.", "The formation energy is relative to bcc Ta, fcc Cu and diamond Si.", "Our list of phases has no other structure of this formula, so none was compared."], "structure": {"cell": {"a": 3.609, "b": 3.435, "c": 9.662}, "sites": [["Ta", "2a", 0, 0, 0], ["Ta", "2b", 0.5, 0, 0.3153], ["Cu", "2a", 0, 0, 0.7296], ["Si", "2b", 0.5, 0, 0.5888]], "relaxed_in": "r²SCAN", "before_relaxation": {"source": "a calculated one from the Alexandria database", "space_group": "Amm2", "cell": {"a": 3.65, "b": 3.436, "c": 9.751}, "sites": [["Ta", "2a", 0, 0, 0], ["Ta", "2b", 0.5, 0, 0.3175], ["Cu", "2a", 0, 0, 0.7303], ["Si", "2b", 0.5, 0, 0.5895]]}}, "values": {"formation_energy_eV_per_atom": -0.37, "energy_above_hull_meV_per_atom": 91, "cohesive_energy_eV_per_atom": 6.49, "band_gap_eV": 0.0, "states_at_fermi_level_per_eV_per_atom": 0.39, "unenhanced_sommerfeld_coefficient_mJ_per_K2_per_mol_of_atoms": 0.92, "density_g_per_cm3": 12.57, "volume_Å3_per_atom": 14.97, "magnetic_order": "none", "formation_energy_with_spin_orbit_eV_per_atom": -0.372, "band_gap_with_spin_orbit_eV": 0.0, "states_at_fermi_level_with_spin_orbit_per_eV_per_atom": 0.4, "dimensions_of_bonding": 3, "is_polar": true, "nearest_neighbours_Å": {"Cu–Si": 2.26, "Ta–Cu": 2.61}, "neighbours": {"Ta1": "3 Cu (1 at 2.61 and 2 at 2.81 Å), 4 Si at 2.63 Å and 6 Ta (4 at 3.06 and 2 at 3.43 Å)", "Ta2": "4 Cu at 2.63 Å, 3 Si (1 at 2.64 and 2 at 2.78 Å) and 6 Ta (4 at 3.06 and 2 at 3.43 Å)", "Cu": "2 Si at 2.26 Å (106° apart) and 7 Ta (1 at 2.61, 4 at 2.63 and 2 at 2.81 Å)", "Si": "2 Cu at 2.26 Å (106° apart) and 7 Ta (4 at 2.63, 1 at 2.64 and 2 at 2.78 Å)"}, "shortest_distances_of_other_pairs_Å": {"Cu–Cu": 3.43, "Si–Si": 3.43}, "lowest_mixture_of_other_formulas": [{"formula": "Ta5Si3", "space_group": "I4/mcm", "share_of_atoms": 0.571, "formation_energy_eV_per_atom": -0.669, "structure_is_from": "the Materials Project"}, {"formula": "Ta4CuSi", "space_group": "I422", "share_of_atoms": 0.214, "formation_energy_eV_per_atom": -0.368, "structure_is_by_analogy": true}, {"formula": "Cu", "share_of_atoms": 0.214}], "energy_above_that_mixture_meV_per_atom": 91}, "notes_on_the_results": {"notes": ["No lower state came from starting with parallel spins."]}, "run_times": {"relaxation_and_ground_state": ["The learned potential PET-MAD, first guess at the structure, which DFT may not use (4 atoms): 10 s on 4 vCPUs (AMD EPYC).", "r²SCAN single point, 4 runs (4 atoms): from 5 s (160 k-points, spin-polarised) to 12 s (540 k-points, spin-polarised, light settings) on 4 vCPUs (AMD EPYC), summing to 33 s.", "r²SCAN relaxation (4 atoms, 648 k-points, 5 steps): 11 s on 4 vCPUs (AMD EPYC).", "r²SCAN relaxation (4 atoms, 3,600 k-points, 6 steps): 21 s on 16 vCPUs (AMD EPYC).", "r²SCAN single point with band energies (4 atoms, 756 k-points, bands at 568 k-points): 14 s on 4 vCPUs (AMD EPYC).", "r²SCAN single point with density of states (4 atoms, 2,304 k-points): 19 s on 4 vCPUs (AMD EPYC).", "r²SCAN+SOC single point with density of states (4 atoms, 2,304 k-points): 20 s on 16 vCPUs (AMD EPYC).", "Together these used 17 vCPU-minutes."]}}